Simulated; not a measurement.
{"formula": "C4H20MnN2O10S2", "space_group": "P-1", "property": "lattice thermal conductivity", "of": {"temperature_K": 600}, "method": {"name": "the phonons' Boltzmann equation with three-phonon, four-phonon and isotope scattering but none by spins, and wave-like tunnelling between branches, on forces from r²SCAN+U+rVV10", "program": "The DFT code, phono3py 4.13 and FourPhonon 1.3, with our own scripts for the force constants", "known_error": "In our tests near 300 K, some in PBEsol, crystals that were too anharmonic for this method or had imaginary modes came out at 0.3 to 4 times the measured value."}, "notes": ["The forces are those of the antiferromagnetic state that was calculated, at 0 K. Heat that the spins carry is left out, and so is their scattering of phonons. That scattering would lower the lattice's part, above all where the spins are disordered. In our test at 300 K, MnF₂, MnO and MnTe, and NiO and Fe₂O₃ with a U, came out at 0.7 to 1.4 times their measured conductivities, but Cr₂O₃ at 3.4 times.", "An element's sites are numbered in the order in which the structure lists them.", "Wavevectors q are in the reciprocal axes of the conventional cell.", "The remaining notes are on the crystal's structure and ground state.", "In our tests on oxides of divalent Mn or Ni, the gap in r²SCAN with a U was mostly too narrow, by up to 1.8 eV.", "r²SCAN+U+rVV10 can choose the wrong magnetic order, or give one to a crystal that really has none."], "caution": "Some of these results are doubtful; see the notes after them.", "structure": {"cell": {"a": 5.413, "b": 6.613, "c": 9.799, "alpha": 106.69, "beta": 96.28, "gamma": 100.02}, "sites": [["N", "2i", 0.0968, 0.9025, 0.3734], ["H", "2i", 0.0165, 0.3871, 0.5798], ["H", "2i", 0.0588, 0.1279, 0.7097], ["H", "2i", 0.1019, 0.6489, 0.8029], ["H", "2i", 0.1693, 0.4544, 0.1652], ["H", "2i", 0.2149, 0.8146, 0.5558], ["H", "2i", 0.2006, 0.2166, 0.3611], ["H", "2i", 0.2403, 0.8447, 0.3199], ["H", "2i", 0.3465, 0.1773, 0.5213], ["H", "2i", 0.4383, 0.5222, 0.7478], ["H", "2i", 0.467, 0.7713, 0.7767], ["Mn", "1a", 0, 0, 0], ["C", "2i", 0.0407, 0.785, 0.4787], ["C", "2i", 0.17, 0.1403, 0.4445], ["O", "2i", 0.0509, 0.3188, 0.1551], ["O", "2i", 0.2376, 0.1131, 0.857], ["O", "2i", 0.3423, 0.9726, 0.129], ["O", "2i", 0.3565, 0.6299, 0.7213], ["O", "2i", 0.4217, 0.688, 0.2248], ["S", "2i", 0.4767, 0.7813, 0.1004]], "relaxed_in": "r²SCAN+U+rVV10 (U = 1.7 eV on Mn)", "starting_structure": "a measured one from the Crystallography Open Database"}, "values": {"conductivity_W_per_m_K": null}, "ground_state": {"method": "r²SCAN+U+rVV10", "program": "dft", "energy_above_hull_meV_per_atom": 105, "magnetic_order": "antiferromagnetic"}, "notes_on_the_results": {"notes": ["The conductivity isn't settled, since the calculation gives its phonons a mean width of 35.5% of their frequencies, counting none as over 100%, which is too wide for the method, whose limit is 8%. That width may be the method's error, since the crystal has stiff bonds, with phonons up to 3501 cm⁻¹, and where such bonds swing, as in a molecular ion, this method can overstate four-phonon scattering. Without four-phonon scattering, whose calculated rates are unsure once they are so high, the mean width would be 6.2%. The fitted force constants give no imaginary phonon.", "Much of the heat would pass by tunnelling between modes, which this method overestimates in a crystal of weakly bound layers, chains or molecules. The solution itself came to 2.47 W/(m K), as a mean over directions. That and the figures below may be far off, and count as no values. In our tests, crystals that were too anharmonic mostly came out at 0.4 to 0.9 times their measured conductivities, but CuI at 4 times. The force constants were fitted to the forces in 70 randomly displaced supercells, with Born charges found by perturbation theory with PBEsol+U, on the crystal as relaxed in that, with a U of 3.9 eV on Mn.", "By direction, the solution came to 2.63 W/(m K) along a, 2.82 along b and 1.87 along c, and its principal values are 1.81, 2.59 and 2.99. The lowest lies 15° from c. The lowest isn't settled, since much of it is tunnelling between modes, which this method overestimates across weakly bound layers or chains. The middle principal value, 2.59, may be too high, since 94% of it is tunnelling between modes, which this method overestimates across weakly bound chains or molecules.", "The heat capacity is 3.10 MJ/(m³ K). In displacements as large as classical thermal motion's, the cubic forces are 22% of the harmonic ones. The strongest bonds set that figure, which says little of a loosely held atom. Over all the modes, most of which carry little heat, the phonons' widths are on average 35.5% of their frequencies, and would be 6.2% without four-phonon scattering. Four-phonon collisions make 55% of the scattering of those that carry the heat.", "Half of the heat is carried by phonons below 50 cm⁻¹, and nine tenths below 201, in a spectrum that reaches 3501 and whose widest gap runs from 1682 to 2839. Half is carried by free paths of over 1.5 nm, in modes that hold 0.47% of the heat capacity. Half is carried by phonons that are faster than 2.4 km/s, and half by those that live longer than 0.58 ps. These medians follow whichever modes still carry the heat, so more scattering can raise them.", "By frequency, in steps of 50 cm⁻¹ from zero, the shares of the heat are 49, 26, 7, 7, 5 and 1%, with 4% above 300. By branch, counted from the lowest at each wavevector, the first 6 carry 21, 31, 7, 13, 2 and 2%, and the other 111 together 25%.", "These are the 8 modes with the largest shares of the heat on this mesh of 105 wavevectors, each with its number of equivalent wavevectors, its frequency, speed and lifetime, and their joint share: branch 2 at q = (1/7, 0, 0), ×2, 28 cm⁻¹, 3.4 km/s, 2.0 ps, 6.0%; branch 4 at q = (0, 0, 1/3), ×2, 60 cm⁻¹, 4.7 km/s, 0.64 ps, 5.4%; branch 2 at q = (0, 1/5, 0), ×2, 29 cm⁻¹, 2.5 km/s, 2.4 ps, 4.9%; branch 3 at q = (0, 1/5, 0), ×2, 48 cm⁻¹, 4.0 km/s, 0.83 ps, 4.4%; branch 2 at q = (1/7, 0, −1/3), ×2, 39 cm⁻¹, 2.7 km/s, 1.5 ps, 3.7%; branch 2 at q = (0, 1/5, −1/3), ×2, 43 cm⁻¹, 3.1 km/s, 0.90 ps, 3.2%; branch 1 at q = (1/7, 0, 0), ×2, 22 cm⁻¹, 2.5 km/s, 1.8 ps, 3.1%; branch 2 at q = (1/7, −1/5, 0), ×2, 37 cm⁻¹, 3.0 km/s, 0.95 ps, 2.6%. The modes nearest Γ also stand for the longer waves that the mesh misses, so their shares, and those of the lowest frequencies, depend on the mesh. The four-phonon rates are sampled at random, so the lifetime and share of a mode that is scattered mostly that way can be far off.", "It would be 11% higher without four-phonon scattering, the same with one isotope of each element, and the same by relaxation times, which treat every collision as resisting the flow. Tunnelling between modes gives 95% of it, or 2.3 W/(m K), which is left out of the shares of the heat above. In grains of 100 nm, whose walls scatter every phonon, it is 2.46 W/(m K), or 100% as much. That includes 2.3 W/(m K) of tunnelling, which was calculated again with the walls' scattering added to the modes' widths. Of the heat in those grains, tunnelling aside, half is carried below 51 cm⁻¹ and nine tenths below 203, and the lowest three branches carry 58%. Tunnelling isn't calculated again for the mean values without four-phonon scattering and with one isotope of each element, but is held at 2.3 W/(m K).", "By the fitted force constants, the lowest optical mode at Γ is 50 cm⁻¹, with 54% of its kinetic energy on O (20% on O1 and 12% on O4), 17% on C, 16% on S and 10% on H; and the lowest mode of the waves that double the cell, at q = (0, 0, 1/2), is 20 cm⁻¹, with 46% of its kinetic energy on O (10% on O4), 18% on S and 17% on Mn. Under 40 cm⁻¹ the fit can be off by tens of cm⁻¹, and can hide a weak instability. A mode can be low because its atoms are heavy, so these shares needn't show which atom is held most loosely.", "At 600 K its phonons are strongly damped. Heat then also shifts their frequencies, which is left out, and can change the value by a third or more. The widths and the four-phonon share may be too high, and the conductivity too low, since the crystal has stiff bonds, with phonons up to 3501 cm⁻¹, and where such bonds swing, as in a molecular ion, this method can overstate four-phonon scattering. Hydrogen's zero-point motion is large, and its effect on the force constants is left out. In our test, r²SCAN gave LiH 1.5 times its measured conductivity, and NaH 3 times a pressed pellet's.", "In its harmonic spectrum, by frozen waves, a mode at Γ or on the zone's boundary is too soft, beside the calculation's noise, to be sure of its frequency or that it's real."]}, "run_times": {"this_property": ["Drawing of randomly displaced supercells: 20 s on 4 vCPUs (AMD EPYC).", "r²SCAN+U+rVV10 single point, 74 runs (spin-polarised): from 11 s (234 atoms, 1 k-point) to 4.0 min (390 atoms, 4 k-points) on 16 vCPUs, summing to 83 min.", "PBEsol+U single point (78 atoms, 16 k-points, spin-polarised): 10 s on 16 vCPUs (AMD EPYC).", "PBEsol+U relaxation, 2 runs (78 atoms, spin-polarised): 35 s (72 k-points, 2 steps) and 2.1 min (16 k-points, 12 steps) on 16 vCPUs.", "PBEsol+U single point with band energies, 2 runs (78 atoms, 72 k-points, spin-polarised): 97 s (bands at 52 k-points) and 4.5 min (bands at 81 k-points) on 16 vCPUs (Intel Xeon).", "PBEsol+U DFPT permittivity and Born charges with their ground state (78 atoms, 16 k-points, further k-points of its own for the field's response, spin-polarised): 97 s on 16 vCPUs (Intel Xeon).", "phono3py and FourPhonon, phonon Boltzmann transport with three-phonon scattering and randomly sampled four-phonon processes, after a fit of force constants to given forces (39 atoms, 105 three-phonon q-points): 53 min on 16 vCPUs (Intel Xeon).", "Together these used 39 vCPU-hours."]}}